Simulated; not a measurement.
{"formula": "Ba3Ag3In2", "space_group": "Cmcm", "property": "relaxed structure and formation energy", "method": {"name": "r²SCAN", "program": "dft", "known_error": "On alloys and other crystals with few anions or none in our tests, it missed measured formation enthalpies by 0.05 eV per atom and volumes by 1.5% on average. Its competing phases and elements may have used any of our builds. Put on one zero, their energies agreed within 0.13 meV per atom in nine of ten, but about one magnetic run in fifty ended in another state."}, "notes": ["A learned potential took the relaxation's first steps, and DFT finished it. No distortion of lower symmetry was looked for, except any that an order of spins or orbitals brings, so the crystal may be unstable against one.", "The hull is built from a list of measured and predicted phases of these elements, in the same method. Most of those were relaxed by a learned potential and then loosely by DFT, which in a few left the potential's cell as it was.", "In our tests the cohesive energies of 22 transition metals missed by 0.4 eV per atom on average, and a compound carries its elements' errors in proportion.", "The states at the Fermi level are averaged over about 0.1 eV.", "A label such as Ba1 counts that element's sites, in the structure's order.", "The formation energy is relative to bcc Ba, fcc Ag and tetragonal In.", "Our list of phases has no other structure of this formula, so none was compared."], "structure": {"cell": {"a": 5.055, "b": 12.371, "c": 16.407}, "sites": [["Ba", "4c", 0, 0.1152, 0.25], ["Ba", "8f", 0, 0.4091, 0.1036], ["Ag", "4c", 0, 0.8078, 0.25], ["Ag", "8f", 0, 0.1154, 0.0362], ["In", "8f", 0, 0.2951, 0.5917]], "relaxed_in": "r²SCAN", "before_relaxation": {"source": "a calculated one from the Alexandria database", "space_group": "Cmcm", "cell": {"a": 5.022, "b": 12.72, "c": 16.38}, "sites": [["Ba", "4c", 0, 0.1273, 0.25], ["Ba", "8f", 0, 0.4159, 0.1065], ["Ag", "4c", 0, 0.8187, 0.25], ["Ag", "8f", 0, 0.1112, 0.0361], ["In", "8f", 0, 0.2896, 0.5876]]}}, "values": {"formation_energy_eV_per_atom": -0.358, "energy_above_hull_meV_per_atom": 73, "cohesive_energy_eV_per_atom": 2.8, "band_gap_eV": 0.0, "states_at_fermi_level_per_eV_per_atom": 0.71, "unenhanced_sommerfeld_coefficient_mJ_per_K2_per_mol_of_atoms": 1.68, "density_g_per_cm3": 6.25, "volume_Å3_per_atom": 32.06, "magnetic_order": "none", "dimensions_of_bonding": 3, "is_polar": false, "nearest_neighbours_Å": {"Ag–In": 2.89, "Ba–Ag": 3.43}, "neighbours": {"Ba1": "5 Ag (2 at 3.47, 2 at 3.51 and 1 at 3.80 Å), 4 In at 3.79 Å and 6 Ba (4 at 4.32 and 2 at 4.36 Å)", "Ba2": "7 Ag at 3.43 to 3.80 Å, 4 In (1 at 3.50, 2 at 3.58 and 1 at 3.67 Å) and 4 Ba (1 at 4.08, 2 at 4.32 and 1 at 4.36 Å)", "Ag1": "2 In at 2.89 Å (128° apart) and 7 Ba (2 at 3.47, 4 at 3.71 and 1 at 3.80 Å)", "Ag2": "3 In (2 at 2.91 and 1 at 3.06 Å), 1 Ag at 3.09 Å and 6 Ba at 3.43 to 3.80 Å", "In": "4 Ag (1 at 2.89, 2 at 2.91 and 1 at 3.06 Å) and 6 Ba at 3.50 to 3.79 Å"}, "lowest_mixture_of_other_formulas": [{"formula": "BaAg2", "space_group": "P6/mmm", "share_of_atoms": 0.562, "formation_energy_eV_per_atom": -0.291, "structure_is_from": "the Materials Project"}, {"formula": "BaIn", "space_group": "Cmcm", "share_of_atoms": 0.25, "formation_energy_eV_per_atom": -0.579, "structure_is_from": "the Materials Project"}, {"formula": "BaIn2", "space_group": "Imma", "share_of_atoms": 0.188, "formation_energy_eV_per_atom": -0.655, "structure_is_from": "the Materials Project"}], "energy_above_that_mixture_meV_per_atom": 73}, "notes_on_the_results": {"notes": ["The BaAg₂ in the mixture lies 7 meV per atom below a measured form, which is in space group Imma (COD 2009180).", "No lower state came from starting with parallel or opposed spins."]}, "run_times": {"relaxation_and_ground_state": ["The learned potential PET-MAD, first guess at the structure, which DFT may not use (16 atoms): 11 s on 4 vCPUs (Intel Xeon).", "r²SCAN single point, 3 runs (16 atoms): from 34 s (96 k-points, light settings) to 58 s (24 k-points, spin-polarised) on 4 vCPUs (Intel Xeon), summing to 2.3 min.", "r²SCAN single point, 9 runs: from 16 s (16 atoms, 80 k-points, spin-polarised, light settings) to 2.0 min (32 atoms, 48 k-points, spin-polarised, light settings) on 16 vCPUs (Intel Xeon), summing to 6.2 min.", "r²SCAN relaxation (16 atoms, 96 k-points, 5 steps): 13 s on 16 vCPUs (AMD EPYC).", "r²SCAN single point with band energies (16 atoms, 96 k-points, bands at 112 k-points): 22 s on 16 vCPUs (AMD EPYC).", "Together these used 2.0 vCPU-hours."]}}